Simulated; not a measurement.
{"material": "amorphous SiO₂/largely crystalline HfO₂ with an oxide layer of 50% Be and 50% Nb, at 10.9×10¹⁴ cations/cm²", "family": "thinner and thicker dipole layers between amorphous silica and largely crystalline hafnia", "design": {"dopant": "Nb", "codopant": "Be", "share": 50, "cations": 12}, "added_cations_1e14_per_cm2": {"Be": 5.44, "Nb": 5.44}, "method": "Learned potentials made this structure. NEP89 quenched the two films, and PET-MAD relaxed them, and then, with every mass set to 25 u, melted the middle of the stack at 5000 K, held it at 3200 K for 4.5 ps, cooled it to 1400 K in 9 ps and then to 100 K, and relaxed it. r²SCAN at 500 eV (PAW, Γ point, dipole correction) then relaxed it for up to 12 steps, towards 0.12 eV/Å. Atoms tagged 0 stayed where the potentials put them, and those tagged 2 moved as one body. The undoped stacks' and crystalline oxides' values were calculated beforehand in the DFT code, with the same PAW files. A threshold shift is the vacuum step of a blank, which is the same stack with a layer of HfO₂, less this stack's. The blank's layer has as many cations as this one. What HSE06 adds to the blank is taken from a blank with eight. No cell was tested for whether bonds still join the silica to the hafnia.", "check_against_measurements": "At this dose the method failed its check. With La, Al and Y, mean shifts from the blank were 0.37 V off, where predicting no shift gives 0.29, though the three came out in the measured order. From the stack with no layer, which wasn't the check's zero, they were 0.20 V off. The measured values were interpolated or scaled from other doses, and the other elements and quantities are unchecked at this one. No measured shift was compared for Be. No measured shift was compared for Nb.", "limits": "There is no silicon channel, gate metal or fixed charge, and the layer was put at the interface by hand. The potentials have no explicit long-range electrostatics. PET-MAD's energies favour large dipoles more than r²SCAN's do, so it probably exaggerates differences between layers. The slab's free faces can set its gap. The melt's height is fixed by an assumed volume for each oxide, which the added thickness mostly repeats.", "note": "This is one small glass. Its step scatters from glass to glass by 0.6 to 1.2 V, depending on the layer, so only the mean of many is a prediction. A state's shares are as the DFT code divides it among the atoms, and another division would give other shares.", "zero_of_the_shifts": "The blank only adds HfO₂ to HfO₂, which should shift nothing, yet its vacuum step lies 0.41 ± 0.05 V from that of the stack with no layer, for an unknown cause. So the zero of these shifts is unsure by about that much, and those from the blank were mostly more negative than the measured ones. This layer's mean shift is negative from the blank and positive from the stack with no layer, so the calculation doesn't show which way it moves a threshold.", "threshold_shift_of_all_cells_V": {"mean": -0.128, "standard_error": 0.07, "cells": 126, "mean_from_the_stack_with_no_layer": 0.292}, "r2SCAN": {"vacuum_step_hafnia_less_silica_eV": -1.668, "slab_gap_eV": 3.586, "highest_filled_state_shares": {"O": 0.95, "Si": 0.0, "Hf": 0.05, "Be": 0.0, "Nb": 0.0}, "lowest_empty_state_shares": {"O": 0.33, "Si": 0.0, "Hf": 0.07, "Be": 0.01, "Nb": 0.59}, "threshold_shift_V": -0.075, "largest_force_left_eV_per_angstrom": 0.088, "dopants": {"Be": {"effective_coordination_number": 3.13, "oxygen_bond_angstrom": 1.569, "share_of_its_oxygens_on_Si": 0.18, "share_of_its_oxygens_on_Hf": 0.65}, "Nb": {"effective_coordination_number": 4.92, "oxygen_bond_angstrom": 1.935, "share_of_its_oxygens_on_Si": 0.15, "share_of_its_oxygens_on_Hf": 0.58}}, "Si_O_Si_bridges": 44, "oxygens_on_one_Si": 8, "O_O_bonds": 0}, "structure_from_the_learned_potentials": {"cell_angstrom": [10.5, 10.5, 30.0], "elements": "O O O O Si O O Si Si Si O O Si O O O O Si Si O O O O O Si Si O Si O O O O O Si Si Si O Si Si Si Si O O O O O O Si O O O O O O O O O O Si Si Si O O Si O O Si O O O Si O O O O O Hf O O Hf O O O O Hf O O O O O O O Hf O Hf O Hf O O Hf O O Hf Hf Hf Hf O Hf Hf O O Hf O O Hf O O O O O O Hf Hf O Hf O O O O O Hf Hf Hf O O Hf O Hf O O Hf O O O O Be O Nb O Be Be O O O O O Nb Nb Be O O O O Nb O O O Be O Nb O O Nb Be O O O", "tags": "101101000001100010010001011001010111111110001101100101011110111010010001211112222122122111112211122211121112211212122121211121121212222212211222111111111111111111111111111111111", "positions_angstrom": [[7.417, 9.199, 16.449], [8.428, 9.501, 7.527], [1.242, 2.662, 9.7], [10.205, 9.123, 14.996], [6.46, 1.243, 6.05], [7.353, 6.771, 11.841], [7.334, 5.438, 5.767], [0.918, 10.482, 6.564], [5.293, 10.36, 8.295], [8.407, 6.592, 6.226], [3.147, 2.494, 6.133], [6.944, 5.32, 13.991], [6.497, 7.916, 11.118], [2.041, 4.934, 6.104], [6.105, 4.55, 8.017], [6.341, 0.931, 7.643], [5.104, 10.308, 9.874], [0.314, 2.493, 8.377], [7.405, 8.448, 8.222], [1.624, 10.18, 10.208], [0.814, 1.424, 7.287], [8.409, 8.034, 5.395], [5.873, 8.886, 7.834], [4.49, 5.0, 10.361], [0.693, 5.272, 6.971], [4.994, 10.205, 11.49], [5.232, 1.212, 11.984], [3.574, 0.929, 6.178], [9.287, 2.164, 8.77], [5.367, 2.74, 9.761], [3.861, 0.274, 7.654], [3.521, 9.766, 11.98], [2.281, 0.068, 5.666], [0.432, 9.51, 9.339], [1.172, 9.362, 14.326], [10.013, 4.814, 11.801], [3.616, 6.007, 12.776], [1.009, 6.61, 9.748], [9.025, 1.281, 10.13], [7.997, 6.329, 13.249], [2.071, 10.452, 11.738], [7.872, 6.982, 7.718], [10.147, 10.115, 5.616], [5.003, 0.852, 5.38], [6.18, 9.238, 12.024], [0.229, 8.011, 9.84], [0.218, 3.897, 7.636], [6.097, 2.25, 11.111], [2.143, 1.569, 11.924], [9.927, 5.966, 6.2], [1.153, 6.205, 8.199], [4.987, 7.391, 10.826], [7.592, 0.254, 5.39], [1.004, 9.875, 12.8], [3.555, 4.084, 8.144], [7.51, 1.508, 10.686], [2.457, 6.701, 10.47], [9.526, 5.759, 13.057], [0.947, 2.458, 11.301], [6.264, 4.364, 6.385], [3.857, 6.267, 11.158], [9.545, 10.294, 9.696], [0.02, 5.62, 10.515], [4.898, 4.13, 9.058], [8.724, 3.974, 11.425], [6.743, 2.852, 5.936], [3.355, 4.049, 6.518], [0.786, 3.83, 12.153], [0.94, 9.397, 7.768], [4.732, 4.597, 5.83], [8.635, 9.6, 5.917], [7.365, 8.372, 9.833], [4.618, 9.532, 22.804], [6.081, 9.722, 18.848], [0.78, 7.83, 20.735], [8.707, 9.378, 18.999], [9.808, 0.601, 18.881], [7.387, 0.786, 24.564], [2.089, 9.53, 22.598], [0.847, 2.532, 24.186], [7.387, 7.788, 24.576], [4.63, 4.147, 17.105], [7.386, 4.281, 24.57], [4.944, 4.286, 24.613], [4.645, 0.723, 19.417], [4.943, 7.78, 24.615], [4.622, 2.534, 22.799], [8.488, 7.705, 20.885], [8.551, 0.677, 20.802], [8.528, 4.276, 20.912], [3.265, 9.733, 19.06], [0.715, 9.438, 18.715], [6.092, 2.533, 24.193], [9.865, 9.532, 22.807], [4.632, 4.411, 19.099], [0.942, 1.083, 17.483], [7.331, 2.393, 20.437], [4.945, 0.785, 24.615], [7.338, 6.041, 22.615], [6.09, 9.532, 24.196], [7.661, 3.888, 16.348], [3.298, 7.885, 20.984], [6.041, 5.362, 16.2], [0.842, 6.033, 24.189], [2.088, 2.596, 20.466], [1.878, 9.623, 20.503], [3.228, 0.809, 21.007], [3.504, 7.783, 23.084], [6.086, 6.034, 24.196], [6.018, 0.776, 20.896], [0.79, 0.946, 20.331], [8.751, 7.784, 23.097], [10.212, 2.412, 15.482], [7.336, 9.534, 22.611], [7.208, 5.926, 20.313], [4.621, 6.035, 22.796], [10.199, 4.286, 24.617], [8.556, 0.995, 17.172], [2.14, 7.786, 24.562], [6.263, 5.572, 18.407], [9.867, 6.036, 22.803], [2.076, 6.145, 20.47], [7.214, 9.422, 20.478], [6.392, 1.796, 18.583], [3.507, 4.284, 23.081], [4.97, 4.064, 14.737], [1.194, 3.322, 18.706], [2.094, 2.535, 22.598], [3.246, 4.341, 20.899], [2.14, 4.28, 24.555], [2.337, 9.873, 17.199], [3.509, 0.783, 23.081], [8.755, 4.285, 23.096], [10.2, 0.784, 24.615], [9.869, 2.536, 22.803], [0.845, 9.53, 24.188], [0.704, 4.443, 20.784], [8.757, 0.784, 23.093], [2.14, 0.781, 24.552], [10.137, 7.496, 17.091], [9.956, 7.741, 19.217], [2.091, 6.039, 22.602], [10.198, 7.781, 24.62], [7.342, 2.539, 22.609], [6.356, 3.432, 12.22], [7.932, 3.279, 12.467], [3.691, 2.51, 19.158], [8.254, 2.281, 15.571], [8.874, 5.935, 19.066], [5.901, 4.216, 13.532], [4.489, 7.406, 20.082], [8.241, 2.575, 13.779], [1.883, 5.701, 15.771], [10.059, 4.388, 17.258], [10.041, 1.642, 11.351], [6.061, 4.09, 20.484], [0.99, 2.855, 16.76], [10.007, 4.339, 19.327], [1.235, 6.805, 17.113], [2.074, 10.298, 15.257], [2.596, 2.935, 15.933], [7.98, 6.32, 16.357], [2.03, 7.962, 14.108], [6.49, 0.311, 17.177], [9.122, 2.617, 19.198], [4.68, 6.74, 15.548], [6.594, 1.299, 15.55], [8.739, 5.017, 16.745], [8.143, 7.671, 14.126], [8.78, 8.101, 15.847], [2.243, 7.992, 16.9], [3.788, 6.236, 19.292], [3.055, 6.524, 14.642], [4.036, 3.503, 15.832], [0.985, 6.19, 18.729], [4.563, 0.342, 17.166], [5.968, 7.593, 20.45]]}, "structure_after_r2SCAN": {"cell_angstrom": [10.5, 10.5, 30.0], "elements": "O O O O Si O O Si Si Si O O Si O O O O Si Si O O O O O Si Si O Si O O O O O Si Si Si O Si Si Si Si O O O O O O Si O O O O O O O O O O Si Si Si O O Si O O Si O O O Si O O O O O Hf O O Hf O O O O Hf O O O O O O O Hf O Hf O Hf O O Hf O O Hf Hf Hf Hf O Hf Hf O O Hf O O Hf O O O O O O Hf Hf O Hf O O O O O Hf Hf Hf O O Hf O Hf O O Hf O O O O Be O Nb O Be Be O O O O O Nb Nb Be O O O O Nb O O O Be O Nb O O Nb Be O O O", "tags": "101101000001100010010001011001010111111110001101100101011110111010010001211112222122122111112211122211121112211212122121211121121212222212211222111111111111111111111111111111111", "positions_angstrom": [[7.846, 8.901, 16.333], [8.428, 9.501, 7.527], [1.268, 2.628, 9.682], [10.559, 9.088, 14.975], [6.46, 1.243, 6.05], [7.549, 6.801, 11.764], [7.334, 5.438, 5.767], [0.918, 10.482, 6.564], [5.293, 10.36, 8.295], [8.407, 6.592, 6.226], [3.147, 2.494, 6.133], [7.224, 5.29, 13.837], [6.647, 7.946, 11.102], [2.041, 4.934, 6.104], [6.105, 4.55, 8.017], [6.341, 0.931, 7.643], [5.188, 10.337, 9.882], [0.314, 2.493, 8.377], [7.405, 8.448, 8.222], [1.744, 10.155, 10.131], [0.814, 1.424, 7.287], [8.409, 8.034, 5.395], [5.873, 8.886, 7.834], [4.566, 5.003, 10.363], [0.693, 5.272, 6.971], [5.117, 10.211, 11.497], [5.341, 1.224, 11.993], [3.574, 0.929, 6.178], [9.287, 2.164, 8.77], [5.356, 2.711, 9.73], [3.861, 0.274, 7.654], [3.651, 9.727, 11.944], [2.281, 0.068, 5.666], [0.503, 9.482, 9.338], [1.477, 9.196, 14.172], [10.218, 4.745, 11.738], [3.921, 6.077, 12.748], [1.173, 6.635, 9.742], [9.093, 1.239, 10.105], [8.258, 6.327, 13.125], [2.203, 10.393, 11.657], [7.872, 6.982, 7.718], [10.147, 10.115, 5.616], [5.003, 0.852, 5.38], [6.299, 9.241, 12.037], [0.331, 7.995, 9.886], [0.218, 3.897, 7.636], [6.16, 2.229, 11.036], [2.252, 1.501, 11.866], [9.927, 5.966, 6.2], [1.153, 6.205, 8.199], [5.169, 7.405, 10.741], [7.592, 0.254, 5.39], [1.15, 9.771, 12.701], [3.555, 4.084, 8.144], [7.584, 1.483, 10.664], [2.644, 6.794, 10.414], [9.751, 5.696, 12.977], [1.028, 2.372, 11.28], [6.264, 4.364, 6.385], [4.021, 6.326, 11.128], [9.621, 10.265, 9.676], [0.331, 5.561, 10.534], [4.898, 4.13, 9.058], [8.924, 3.993, 11.225], [6.743, 2.852, 5.936], [3.355, 4.049, 6.518], [0.905, 3.711, 12.177], [0.94, 9.397, 7.768], [4.732, 4.597, 5.83], [8.635, 9.6, 5.917], [7.472, 8.461, 9.823], [5.28, 9.256, 22.492], [6.67, 9.497, 18.58], [1.42, 7.549, 20.447], [9.321, 9.072, 18.671], [10.387, 0.316, 18.554], [8.049, 0.509, 24.252], [2.751, 9.254, 22.286], [1.508, 2.256, 23.874], [8.048, 7.512, 24.264], [5.135, 3.9, 16.875], [8.048, 4.004, 24.258], [5.605, 4.01, 24.3], [5.238, 0.454, 19.16], [5.605, 7.504, 24.303], [5.284, 2.258, 22.487], [9.131, 7.436, 20.586], [9.182, 0.386, 20.47], [9.187, 4.003, 20.606], [3.88, 9.438, 18.769], [1.35, 9.149, 18.402], [6.753, 2.256, 23.881], [10.527, 9.255, 22.495], [5.25, 4.114, 18.852], [1.477, 0.81, 17.169], [7.94, 2.114, 20.136], [5.606, 0.508, 24.303], [8.0, 5.764, 22.303], [6.752, 9.256, 23.884], [8.149, 3.623, 16.061], [3.949, 7.615, 20.676], [6.494, 5.179, 15.96], [1.503, 5.756, 23.877], [2.676, 2.321, 20.152], [2.498, 9.345, 20.203], [3.837, 0.525, 20.714], [4.165, 7.506, 22.772], [6.748, 5.757, 23.884], [6.642, 0.507, 20.626], [1.411, 0.667, 19.997], [9.412, 7.508, 22.785], [10.67, 2.087, 15.153], [7.998, 9.258, 22.299], [7.836, 5.652, 20.019], [5.282, 5.758, 22.484], [10.861, 4.01, 24.305], [9.032, 0.74, 16.932], [2.802, 7.509, 24.25], [6.866, 5.295, 18.154], [10.528, 5.76, 22.491], [2.716, 5.872, 20.166], [7.839, 9.144, 20.171], [6.918, 1.588, 18.319], [4.168, 4.007, 22.769], [5.329, 3.948, 14.521], [1.765, 3.034, 18.375], [2.755, 2.259, 22.286], [3.882, 4.061, 20.591], [2.802, 4.003, 24.243], [2.951, 9.652, 16.903], [4.17, 0.506, 22.769], [9.416, 4.008, 22.784], [10.862, 0.508, 24.303], [10.531, 2.26, 22.491], [1.507, 9.254, 23.876], [1.343, 4.165, 20.47], [9.419, 0.507, 22.781], [2.802, 0.504, 24.24], [10.721, 7.205, 16.822], [10.587, 7.46, 18.93], [2.752, 5.763, 22.29], [10.859, 7.504, 24.308], [8.004, 2.262, 22.297], [6.559, 3.45, 12.034], [8.135, 3.188, 12.181], [4.268, 2.228, 18.879], [8.726, 2.046, 15.224], [9.489, 5.662, 18.776], [6.175, 4.225, 13.321], [5.123, 7.141, 19.76], [8.539, 2.539, 13.499], [2.361, 5.443, 15.638], [10.573, 4.095, 16.95], [10.113, 1.57, 11.335], [6.71, 3.81, 20.222], [1.458, 2.583, 16.431], [10.609, 4.056, 19.031], [1.772, 6.528, 16.848], [2.551, 10.065, 14.999], [3.062, 2.698, 15.635], [8.519, 6.06, 16.093], [2.154, 7.732, 13.933], [7.034, 0.086, 16.905], [9.722, 2.334, 18.901], [5.162, 6.601, 15.444], [7.146, 0.952, 15.21], [9.237, 4.731, 16.451], [8.5, 7.656, 13.996], [9.247, 7.881, 15.708], [2.856, 7.73, 16.493], [4.422, 5.956, 19.0], [3.428, 6.535, 14.659], [4.456, 3.352, 15.602], [1.608, 5.92, 18.437], [5.075, 0.096, 16.887], [6.603, 7.328, 20.137]]}, "run_times": ["melt and quench of 2 cells with the learned potential PET-MAD, 64 runs (177 atoms): 2,100 to 5,420 s each on 4 vCPUs (AMD EPYC, Intel Xeon).", "r²SCAN relaxation, 127 runs (177 atoms): 115 to 738 s each on 16 vCPUs (AMD EPYC, Intel Xeon).", "HSE06 single point, 4 runs (177 atoms): 435 to 541 s each on 16 vCPUs (AMD EPYC)."]}